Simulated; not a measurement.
{"material": "amorphous Zn₅₆Sn₃₄W₁₀ oxide", "family": "amorphous oxide semiconductors", "design": {"base": "Zn", "second": "Sn", "second_percent": 34, "third": "W", "third_percent": 10, "fourth": null, "fourth_percent": 0}, "nominal_atomic_percent": {"O": 60.63, "Sn": 13.39, "W": 3.94, "Zn": 22.05}, "method": "The learned potential PET-MAD-S 1.6 cooled 6 melts of about 100 atoms (starting temperature 3300 to 3600 K) at 73 to 78 K/ps, with its pressure corrected to DFT's, to 45% of their starting temperature, and then to 300 K in a few ps. r²SCAN+rVV10 then relaxed each glass's atoms and volume at 0 K. Springs kept the hot anions from pairing. So fast a quench leaves more disorder than a real glass has, and the composition may really crystallise or unmix. VASP then calculated the cells in r²SCAN+rVV10 at one k-point, without spin. A cell counts as relaxed if no force is over 0.15 eV/Å. A learned potential proposes how the ions follow a strain or a field, and directions in which it slides are pinned. That can leave one cell's modulus a fifth too high. The moduli are Voigt's averages, an upper bound. Neighbours are counted within 1.32 times the cation's usual distance to its three nearest anions, and their means are over the cations. The mean bond length averages each kind of bond's median. The formation energy is from the elements' crystals and molecules, whose runs had their own cutoff and k-meshes, with no correction. The electrons' responses are plain r²SCAN's. ε∞ is from our DFT code, by perturbation theory on a 3×3×3 mesh, with the cells as VASP had relaxed them. The ions' part of κ is VASP's, with Born charges from a finite field at one k-point. The spectrum is VASP's, of independent electrons on a 3×3×3 mesh, with the empty bands raised by HSE06's shift. Tauc's line is fitted where α is 30,000 to 200,000 per cm, and no gap is given where it ends well below the cells' lowest transitions. The index is at 633 nm, from our DFT code's ε∞, with that spectrum's dispersion.", "check_against_measurements": {"summary": "Against measurements on dense films and bulk glasses of oxides and oxynitrides, this method's mean error, and its root-mean-square error in a change, were: density 1% low and 5% (45 cases); Young's modulus 18% low and 21% (29 cases); index 1% high and 3% (34 cases); dielectric constant κ 3% low and 37% (76 cases); Tauc gap 13% low and 23% (31 cases, and 1 with no value). Over amorphous materials of all sorts, they were 1% high and 2% for 50 bond lengths, and 1% high and 13% for 53 coordination numbers. No formation energy or thermal conductivity was compared. Those cases had ε∞ from VASP's finite field at one k-point, so the index and κ with our DFT code's ε∞ haven't been compared with measurements.", "properties": {"density": {"bar": "met", "least_change_taken_as_resolved": "12%"}, "Young's modulus": {"bar": "missed, with an error in a change of 21% (23% among films), against a bar of 11% and 64% for predicting no change", "least_change_taken_as_resolved": "26%"}, "refractive index": {"bar": "missed, with an error in a change of 4.1% among films, against a bar of 3.5% and 19% for predicting no change", "least_change_taken_as_resolved": "7%"}, "dielectric constant κ": {"bar": "missed, with an error in a change of 37% (45% among films), against a bar of 15% and 90% for predicting no change", "least_change_taken_as_resolved": "57%"}, "mean bond length": {"bar": "missed, with an error in a change of 2.7% among films, against a bar of 2% and 22% for predicting no change", "least_change_taken_as_resolved": "4%"}, "mean coordination number": {"bar": "missed, with an error in a change of 13% (15% among films), against a bar of 10% and 69% for predicting no change", "least_change_taken_as_resolved": "17%"}}}, "density_g_per_cm3": {"mean": 6.344, "standard_error": 0.045, "cells": 6}, "youngs_modulus_gpa": {"mean": 102.873, "standard_error": 3.967, "cells": 6}, "refractive_index": {"mean": 2.109, "standard_error": 0.012, "cells": 4}, "static_dielectric_constant": {"mean": 16.836, "standard_error": 1.105, "cells": 4}, "tauc_gap_ev": {"mean": 2.997, "standard_error": 0.051, "cells": 4}, "mean_coordination": {"mean": 5.0, "standard_error": 0.047, "cells": 6}, "mean_bond_length_angstrom": {"mean": 2.013, "standard_error": 0.003, "cells": 6}, "formation_energy_ev_per_atom": {"mean": -1.756, "standard_error": 0.005, "cells": 6}, "reuss_lower_bound_on_youngs_modulus_gpa": 94.127, "neighbours": {"O": {"Sn": {"number": 1.253, "median_distance_angstrom": 2.058}, "W": {"number": 0.343, "median_distance_angstrom": 1.864}, "Zn": {"number": 1.646, "median_distance_angstrom": 2.009}}, "Sn": {"O": {"number": 5.7, "median_distance_angstrom": 2.058}}, "W": {"O": {"number": 5.208, "median_distance_angstrom": 1.864}}, "Zn": {"O": {"number": 4.538, "median_distance_angstrom": 2.009}}}, "spectrum": {"note": "Near and below the gap it includes the defect states that so fast a quench leaves.", "photon_energy_ev": [2.0, 2.5, 3.0, 3.5, 4.0, 4.5, 5.0, 5.5, 6.0], "epsilon_2": [0.0, 0.002, 0.051, 0.295, 0.704, 1.207, 1.846, 2.489, 2.741]}, "notes_on_the_results": {"remarks": ["HSE06's highest filled and lowest empty levels at Γ, which may be a defect's, lie 2.55, 2.85, 2.88, 2.91 eV apart in the cells. It puts the six levels on each side of the gap 1.18 eV further apart, on average, than r²SCAN does.", "Tauc's line is fitted to the cells' mean r²SCAN spectrum of independent electrons, raised by that much, where α is 30,000 to 200,000 cm⁻¹. α first reaches 10,000 cm⁻¹ at 3.30 eV and 100,000 cm⁻¹ at 4.35 eV.", "The cells' own indices are 2.100, 2.138, 2.115, 2.081, and those cells' mean density is 6.342 g/cm³."]}, "run_times": ["r²SCAN response to a field in our DFT code, 4 runs (99 to 102 atoms): 29 to 33 s each on one H100."]}